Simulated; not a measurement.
{"formula": "RbLi2AcBr6", "space_group": "R-3", "property": "spin–orbit splittings at the band edges", "method": {"name": "r²SCAN with spin–orbit coupling", "program": "dft", "known_error": "In our tests on 11 semiconductors with no atom heavier than tellurium, r²SCAN's split-off energies were typically 5% under the measured ones (in Carrier and Wei, arXiv:cond-mat/0403409), while its gaps are usually too narrow, and its spin splittings have had only one test against measurement (Sakano et al., arXiv:1205.3005)."}, "notes": ["The bands, and so the gap, were made self-consistent with spin–orbit coupling, with no atom moved.", "The crystal has an inversion, which with time reversal keeps every level twofold, so no band's spins are split.", "The remaining notes are on the crystal's structure and ground state.", "The gap of a halide in r²SCAN+rVV10 is typically 25 to 35% too narrow, by our tests.", "With spin–orbit coupling a gap in r²SCAN+rVV10 is usually too narrow, so it needn't be nearer the real one than the gap without."], "values": {"r²SCAN_gap_without_the_coupling_eV": 5.35, "r²SCAN_gap_with_the_coupling_eV": 5.17, "valence_top_at": "Γ", "conduction_bottom_at": "Γ", "valence_spin_splitting_meV": 0, "valence_spin_splitting_coefficient_α_eV_Å": 0, "conduction_spin_splitting_meV": 0, "conduction_spin_splitting_coefficient_α_eV_Å": 0}, "structure": {"cell": {"a": 7.162, "c": 24.498}, "sites": [["Rb", "3a", 0, 0, 0], ["Li", "6c", 0, 0, 0.1706], ["Ac", "3b", 0, 0, 0.5], ["Br", "18f", 0.0024, 0.361, 0.4352]], "relaxed_in": "r²SCAN+rVV10", "starting_structure": "a calculated one from the Alexandria database"}, "ground_state": {"method": "r²SCAN+rVV10", "program": "dft", "energy_above_hull_meV_per_atom": 92, "magnetic_order": "none"}, "notes_on_the_results": {"notes": ["Without the coupling, neither edge is a threefold level that lies clear of the other bands, so no split-off energy is given."]}, "run_times": {"this_property": ["r²SCAN single point, 2 runs (10 atoms): 12 s (25 k-points) and 19 s (128 k-points) on 4 vCPUs (Intel Xeon).", "r²SCAN single point with band energies, 2 runs (10 atoms, 25 k-points): 9 s (bands at 3 k-points) and 26 s (bands at 50 k-points) on 4 vCPUs (Intel Xeon).", "r²SCAN+SOC single point with band energies (10 atoms, 25 k-points, with a search for the band edges over many further k-points): 75 s on 16 vCPUs (Intel Xeon).", "Together these used 24 vCPU-minutes."]}}